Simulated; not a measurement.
{"formula": "CeRhSi3", "space_group": "I4mm", "property": "altermagnetism and spin splitting", "method": {"name": "r²SCAN", "program": "dft", "known_error": "Its classing of a given order agreed with a second analysis for all 137 antiferromagnets in our tests, so it is as sure as the calculated order and structure."}, "notes": ["In the calculated order, spins are opposed in half of the Ce–Ce pairs at 4.22 Å and in half at 5.74 Å. The real crystal's pattern can be another.", "The remaining notes are on the crystal's structure and ground state.", "r²SCAN leaves the 4f electron of trivalent Ce at the Fermi level, which can make an insulator a metal. A partly filled 4f shell has several states in r²SCAN, and a calculation can end in one that is up to 0.1 eV per atom above the lowest.", "r²SCAN can give a metal moments that are too large, or that the real one lacks, and can choose the wrong order."], "structure": {"cell": {"a": 4.223, "c": 9.807}, "sites": [["Ce", "2a", 0, 0, 0], ["Rh", "2a", 0, 0, 0.3429], ["Si", "2a", 0, 0, 0.5841], ["Si", "4b", 0, 0.5, 0.2346]], "relaxed_in": "r²SCAN", "starting_structure": "a calculated one from the Materials Project"}, "values": {"is_altermagnet": false, "largest_spin_moment_within_a_sphere_μB": 0.82}, "measured": ["Measured: ordered moment 0.1 μB (tetragonal noncentrosymmetric I4mm, for Ce).", "Measured: ordered moment 0.13 μB (tetragonal, for Ce, neutron diffraction)."], "ground_state": {"method": "r²SCAN", "program": "dft", "energy_above_hull_meV_per_atom": 0, "magnetic_order": "antiferromagnetic"}, "notes_on_the_results": {"notes": ["It isn't an altermagnet, since a translation takes one spin's atoms to the other's, which makes the two spins' bands the same at every k-point. None of the orders that were searched is one."]}}